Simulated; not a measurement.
{"formula": "Ba2SnS4", "space_group": "P2_1/c", "property": "large polarons", "method": {"name": "r²SCAN+rVV10, by Fröhlich's model and Feynman's solution of it, from the band masses, the Born charges and the vibrations at Γ, with the response to a field in r²SCAN", "program": "dft", "known_error": "In our tests on six simple semiconductors and halides, the electrons' coupling lay within 20% of the value that follows from measurements in five (listed by Devreese, arXiv:cond-mat/0004497) and was half of it in CuCl (whose measured phonon we took from memory), and holes, edges of d or f bands and compounds of Pb, Bi or Po weren't tested."}, "notes": ["Spin–orbit coupling is left out. Where an edge is made of the levels of Sn, other than s levels, it can change that carrier's mass severalfold, and the other values change with the mass.", "Masses are in electron masses, at the polar phonons' energy from each band edge, and α is the Fröhlich coupling. The model leaves out short-range forces, which can trap a carrier whatever its α.", "The remaining notes are on the crystal's structure and ground state.", "The gap in r²SCAN+rVV10 is typically 20 to 30% too narrow, by our tests."], "values": {"electron_frohlich_coupling": 2.05, "electron_polaron_binding_meV": 51, "electron_polaron_mass_m_e": 0.71, "hole_frohlich_coupling": 5.16, "hole_polaron_binding_meV": 134, "hole_polaron_mass_m_e": null, "mean_longitudinal_polar_phonon_meV": 24}, "structure": {"cell": {"a": 8.543, "b": 8.488, "c": 11.998, "beta": 112.59}, "sites": [["Ba", "4e", 0.0434, 0.2018, 0.3519], ["Ba", "4e", 0.4289, 0.1264, 0.1653], ["Sn", "4e", 0.2991, 0.6871, 0.9901], ["S", "4e", 0.0885, 0.6142, 0.4422], ["S", "4e", 0.2425, 0.0167, 0.6089], ["S", "4e", 0.2711, 0.5979, 0.7944], ["S", "4e", 0.4291, 0.1931, 0.9026]], "relaxed_in": "r²SCAN+rVV10", "starting_structure": "a calculated one from the Materials Project"}, "ground_state": {"method": "r²SCAN+rVV10", "program": "dft", "energy_above_hull_meV_per_atom": 0, "magnetic_order": "none"}, "notes_on_the_results": {"notes": ["ε∞ is 4.96 and ε₀ is 12.5, and 1/ε∞ − 1/ε₀, as a mean over directions, is 0.122. The longitudinal polar modes that screen most lie between 10 and 47 meV. One mean stands for them only roughly.", "Electrons, at Γ: the conductivity mass is 0.47, and α uses ⟨√m⟩² = 0.47. Summed over the polar modes, α is 2.05, and with a mean phonon of 24 meV the length √(ħ/2mω) is 18.3 Å. The polaron is bound by 51.0 meV, and its mass is 0.71.", "Holes, at Γ: the conductivity mass is 2.7, and α uses ⟨√m⟩² = 3.0. Summed over the polar modes, α is 5.16, and with a mean phonon of 24 meV the length √(ħ/2mω) is 7.3 Å. The polaron is bound by 134 meV, and its mass is 12. By direction and band, the masses run from about 0.89 to 14 or more, so one mass stands for them only roughly. The band is no ellipsoid, and by a rough estimate its warping could change the polaron's mass by over a fifth. So the polaron's mass counts as no value.", "Each band within 0.12 eV of an edge is calculated out to 0.4 Å⁻¹ from it, and interpolated smoothly between the calculated directions. The conductivity mass is from the carriers' mean squared speed in those bands, by Boltzmann's weights. Their kT is set to two fifths of the phonons' energy, so that a parabolic band's current would be carried at that energy.", "For the coupling and the range of masses, a band is taken as a parabola in each direction, which understates α and the polaron's mass where it flattens further out. Where it doesn't reach the phonons' energy, the parabola is fitted where it comes nearest to that, and is rough. In the coupling, a split-off band counts by its Boltzmann factor at 300 K, or is left out if it's over 0.04 eV away and flat in some direction. A polaron's mass is the conductivity mass times the factor that Feynman's whole solution gives for the ellipsoid that best fits its band."]}, "run_times": {"this_property": ["r²SCAN+rVV10 finite-difference Γ-point phonons with their ground state (28 atoms, 24 k-points): 6.7 min on 16 vCPUs (AMD EPYC).", "r²SCAN DFPT permittivity and Born charges with their ground state (28 atoms, 24 k-points, further k-points of its own for the field's response): 51 s on 16 vCPUs (AMD EPYC).", "r²SCAN+rVV10 single point with band energies (28 atoms, 12 k-points, bands at 105 k-points): 60 s on 16 vCPUs (AMD EPYC).", "r²SCAN+rVV10 single point with band energies (28 atoms, 12 k-points, bands at 169 k-points): 87 s on 16 vCPUs (Intel Xeon).", "Together these used 2.7 vCPU-hours."]}}